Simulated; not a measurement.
{"material": "amorphous SiO₂/largely crystalline HfO₂ with an oxide layer of 50% Bi and 50% Sn, at 3.6×10¹⁴ cations/cm²", "family": "thinner and thicker dipole layers between amorphous silica and largely crystalline hafnia", "design": {"dopant": "Bi", "codopant": "Sn", "share": 50, "cations": 4}, "added_cations_1e14_per_cm2": {"Bi": 1.81, "Sn": 1.81}, "method": "Learned potentials made this structure. NEP89 quenched the two films, and PET-MAD relaxed them, and then, with every mass set to 25 u, melted the middle of the stack at 5000 K, held it at 3200 K for 4.5 ps, cooled it to 1400 K in 9 ps and then to 100 K, and relaxed it. r²SCAN at 500 eV (PAW, Γ point, dipole correction) then relaxed it for up to 12 steps, towards 0.12 eV/Å. Atoms tagged 0 stayed where the potentials put them, and those tagged 2 moved as one body. The undoped stacks' and crystalline oxides' values were calculated beforehand in the DFT code, with the same PAW files. A threshold shift is the vacuum step of a blank, which is the same stack with a layer of HfO₂, less this stack's. The blank's layer has as many cations as this one. What HSE06 adds to the blank is taken from a blank with eight. No cell was tested for whether bonds still join the silica to the hafnia.", "check_against_measurements": "At this dose the method failed its check. With La, Al and Y, mean shifts from the blank were 0.165 V off, where predicting no shift gives 0.166, though the three came out in the measured order. From the stack with no layer, which wasn't the check's zero, they were 0.05 V off. The measured values were interpolated or scaled from other doses, and the other elements and quantities are unchecked at this one. No measured shift was compared for Bi. No measured shift was compared for Sn.", "limits": "There is no silicon channel, gate metal or fixed charge, and the layer was put at the interface by hand. The potentials have no explicit long-range electrostatics. PET-MAD's energies favour large dipoles more than r²SCAN's do, so it probably exaggerates differences between layers. The slab's free faces can set its gap. The melt's height is fixed by an assumed volume for each oxide, which the added thickness mostly repeats.", "note": "This is one small glass. Its step scatters from glass to glass by 0.6 to 1.2 V, depending on the layer, so only the mean of many is a prediction. A state's shares are as the DFT code divides it among the atoms, and another division would give other shares.", "zero_of_the_shifts": "The blank only adds HfO₂ to HfO₂, which should shift nothing, yet its vacuum step lies 0.21 ± 0.05 V from that of the stack with no layer, for an unknown cause. So the zero of these shifts is unsure by about that much, and those from the blank were mostly more negative than the measured ones. This layer's mean shift is negative from the blank and positive from the stack with no layer, so the calculation doesn't show which way it moves a threshold.", "threshold_shift_of_all_cells_V": {"mean": -0.192, "standard_error": 0.061, "cells": 123, "mean_from_the_stack_with_no_layer": 0.01}, "r2SCAN": {"vacuum_step_hafnia_less_silica_eV": -1.874, "slab_gap_eV": 0.614, "highest_filled_state_shares": {"Si": 0.03, "O": 0.57, "Hf": 0.0, "Sn": 0.4, "Bi": 0.0}, "lowest_empty_state_shares": {"Si": 0.01, "O": 0.72, "Hf": 0.05, "Sn": 0.0, "Bi": 0.22}, "threshold_shift_V": 0.162, "largest_force_left_eV_per_angstrom": 0.445, "dopants": {"Bi": {"effective_coordination_number": 4.17, "oxygen_bond_angstrom": 2.124, "share_of_its_oxygens_on_Si": 0.44, "share_of_its_oxygens_on_Hf": 0.56}, "Sn": {"effective_coordination_number": 3.0, "oxygen_bond_angstrom": 1.982, "share_of_its_oxygens_on_Si": 0.83, "share_of_its_oxygens_on_Hf": 0.17}}, "Si_O_Si_bridges": 39, "oxygens_on_one_Si": 18, "O_O_bonds": 0}, "structure_from_the_learned_potentials": {"cell_angstrom": [10.5, 10.5, 29.0], "elements": "Si O Si O O O O Si Si Si O Si Si O O O O O Si O O O Si Si O O Si O O Si Si O Si O O O O O Si O O Si O O O O O Si Si O O O O Si Si O O O O O O Si Si O O O O Si O Si O O O Hf Hf O Hf Hf O Hf Hf O O O O O O O O O Hf Hf Hf O O O O O O O Hf Hf Hf Hf O O O O Hf O O O Hf O O Hf O O O O O Hf O O O O O Hf O O O O Hf O Hf Hf Hf Hf O O O O O Hf O Sn Sn O O Bi O O O Bi O", "tags": "11111001000011011001110101010110000100111000010100101100000111001011101122211121121121111122211112121112121211111212221211212212111211111211122111111111111", "positions_angstrom": [[6.823, 3.974, 11.749], [0.809, 6.974, 11.354], [0.686, 3.818, 10.759], [1.002, 8.256, 15.004], [7.038, 0.629, 9.695], [4.228, 0.771, 6.339], [3.615, 0.023, 8.693], [10.123, 6.409, 10.435], [8.544, 1.323, 6.454], [1.654, 8.799, 6.959], [7.317, 7.693, 6.436], [6.32, 3.353, 6.491], [7.23, 6.802, 10.291], [6.878, 5.527, 11.286], [10.498, 6.438, 8.88], [6.252, 8.01, 10.67], [1.299, 3.589, 9.28], [3.289, 8.769, 6.79], [4.272, 9.977, 7.308], [5.324, 3.426, 12.155], [0.189, 0.192, 12.693], [9.404, 2.797, 14.721], [1.027, 1.058, 6.17], [6.364, 2.101, 9.484], [3.034, 5.487, 8.356], [7.242, 3.12, 10.416], [7.544, 6.204, 7.078], [5.714, 0.695, 12.226], [8.376, 9.32, 8.319], [2.946, 1.242, 13.776], [7.145, 3.415, 17.375], [3.107, 3.1, 7.465], [0.102, 6.146, 7.3], [7.594, 2.522, 5.906], [7.888, 10.376, 6.039], [6.812, 0.13, 16.349], [9.104, 5.886, 6.771], [1.35, 9.315, 8.5], [0.293, 0.834, 11.253], [9.63, 0.135, 10.349], [9.908, 4.825, 10.774], [2.081, 4.222, 8.0], [1.308, 1.248, 7.776], [0.946, 4.78, 6.993], [2.177, 1.953, 5.392], [6.142, 4.678, 17.465], [8.712, 1.345, 8.099], [4.783, 1.927, 11.735], [7.343, 9.203, 7.039], [6.665, 4.953, 6.498], [4.192, 1.955, 14.574], [1.139, 9.95, 5.912], [3.275, 1.618, 12.215], [2.124, 6.16, 11.906], [8.544, 0.18, 9.223], [5.803, 9.532, 7.431], [6.145, 2.661, 7.969], [0.892, 7.412, 6.65], [7.179, 6.339, 8.657], [7.019, 2.905, 15.75], [3.43, 6.651, 11.098], [7.419, 9.494, 15.276], [2.012, 0.276, 8.887], [4.918, 3.121, 5.654], [0.631, 0.404, 16.142], [10.025, 1.533, 5.81], [1.663, 0.588, 10.404], [8.074, 3.71, 14.663], [4.861, 2.019, 10.101], [3.613, 2.255, 6.165], [1.543, 1.968, 14.159], [7.97, 5.206, 15.259], [2.082, 9.666, 21.759], [9.088, 7.995, 22.89], [0.349, 5.558, 21.281], [0.48, 6.147, 19.343], [9.067, 2.611, 20.664], [7.481, 6.299, 16.92], [9.098, 4.569, 21.787], [1.78, 6.477, 15.343], [5.596, 7.988, 19.182], [7.339, 6.75, 23.017], [5.512, 10.062, 18.584], [7.197, 1.09, 20.483], [5.586, 1.603, 22.464], [3.663, 8.79, 19.591], [7.336, 6.402, 19.302], [2.304, 6.344, 13.461], [2.926, 10.174, 14.172], [4.222, 3.033, 17.144], [3.829, 0.267, 22.296], [7.33, 0.267, 22.308], [5.586, 8.003, 22.883], [9.372, 6.662, 17.554], [3.884, 3.631, 20.235], [1.868, 4.548, 11.6], [1.796, 9.754, 18.076], [3.841, 9.189, 23.6], [7.427, 8.92, 19.5], [9.089, 1.599, 22.48], [0.256, 0.869, 18.234], [2.091, 9.501, 15.982], [3.561, 0.122, 18.72], [3.849, 5.562, 21.28], [3.823, 6.245, 19.35], [2.088, 1.603, 22.462], [3.787, 0.239, 16.689], [2.077, 7.096, 21.083], [4.149, 5.217, 17.578], [4.016, 1.138, 20.477], [9.271, 9.822, 18.036], [5.477, 7.039, 17.44], [2.076, 2.669, 20.604], [5.599, 4.575, 21.777], [8.964, 1.706, 18.822], [0.328, 0.265, 22.307], [5.579, 7.095, 21.077], [3.838, 6.748, 23.02], [7.629, 8.121, 16.104], [0.334, 9.185, 23.608], [6.307, 9.136, 14.124], [7.492, 0.229, 18.487], [7.328, 9.188, 23.608], [6.449, 2.12, 18.072], [2.098, 4.573, 21.778], [0.339, 6.744, 23.026], [7.334, 3.642, 20.285], [7.354, 5.559, 21.279], [0.28, 3.674, 20.09], [2.148, 4.586, 17.989], [8.532, 4.142, 17.705], [5.588, 9.668, 21.748], [5.219, 1.563, 16.206], [0.37, 8.668, 19.762], [0.014, 4.753, 17.871], [9.175, 7.933, 19.139], [5.615, 2.684, 20.759], [2.085, 7.998, 22.888], [8.706, 10.2, 14.616], [0.299, 2.728, 17.363], [0.325, 1.145, 20.478], [9.092, 7.092, 21.082], [9.082, 9.662, 21.762], [1.983, 7.773, 19.073], [8.757, 7.214, 10.65], [4.405, 5.441, 9.806], [10.192, 0.995, 14.441], [0.116, 2.44, 11.345], [2.45, 7.548, 17.028], [5.229, 9.145, 12.378], [2.17, 1.681, 18.814], [7.665, 3.716, 13.09], [3.445, 5.351, 15.758], [2.134, 3.239, 16.21], [0.542, 5.068, 15.942]]}, "structure_after_r2SCAN": {"cell_angstrom": [10.5, 10.5, 29.0], "elements": "Si O Si O O O O Si Si Si O Si Si O O O O O Si O O O Si Si O O Si O O Si Si O Si O O O O O Si O O Si O O O O O Si Si O O O O Si Si O O O O O O Si Si O O O O Si O Si O O O Hf Hf O Hf Hf O Hf Hf O O O O O O O O O Hf Hf Hf O O O O O O O Hf Hf Hf Hf O O O O Hf O O O Hf O O Hf O O O O O Hf O O O O O Hf O O O O Hf O Hf Hf Hf Hf O O O O O Hf O Sn Sn O O Bi O O O Bi O", "tags": "11111001000011011001110101010110000100111000010100101100000111001011101122211121121121111122211112121112121211111212221211212212111211111211122111111111111", "positions_angstrom": [[6.899, 3.962, 11.7], [0.894, 7.005, 11.337], [0.72, 3.867, 10.744], [1.176, 7.931, 15.247], [7.039, 0.628, 9.703], [4.228, 0.771, 6.339], [3.615, 0.023, 8.693], [10.168, 6.449, 10.442], [8.544, 1.323, 6.454], [1.654, 8.799, 6.959], [7.317, 7.693, 6.436], [6.32, 3.353, 6.491], [7.289, 6.802, 10.281], [6.954, 5.532, 11.295], [10.498, 6.438, 8.88], [6.315, 8.023, 10.664], [1.281, 3.583, 9.265], [3.289, 8.769, 6.79], [4.272, 9.977, 7.308], [5.435, 3.393, 12.185], [0.408, 0.386, 12.745], [9.506, 2.698, 14.68], [1.027, 1.058, 6.17], [6.371, 2.098, 9.465], [3.034, 5.487, 8.356], [7.282, 3.132, 10.352], [7.544, 6.204, 7.078], [5.644, 0.615, 12.134], [8.376, 9.32, 8.319], [3.154, 1.302, 13.807], [7.189, 3.259, 17.224], [3.107, 3.1, 7.465], [0.102, 6.146, 7.3], [7.594, 2.522, 5.906], [7.888, 10.376, 6.039], [7.157, -0.128, 16.33], [9.104, 5.886, 6.771], [1.35, 9.315, 8.5], [0.326, 0.911, 11.236], [9.622, 0.192, 10.397], [9.956, 4.878, 10.819], [2.081, 4.222, 8.0], [1.308, 1.248, 7.776], [0.946, 4.78, 6.993], [2.177, 1.953, 5.392], [6.139, 4.497, 17.292], [8.712, 1.345, 8.099], [4.807, 1.94, 11.714], [7.343, 9.203, 7.039], [6.665, 4.953, 6.498], [4.586, 1.67, 14.478], [1.139, 9.95, 5.912], [3.284, 1.79, 12.272], [2.221, 6.185, 11.841], [8.544, 0.18, 9.223], [5.803, 9.532, 7.431], [6.145, 2.661, 7.969], [0.892, 7.412, 6.65], [7.179, 6.339, 8.657], [7.098, 2.723, 15.617], [3.523, 6.701, 11.062], [7.609, 9.249, 15.171], [2.012, 0.276, 8.887], [4.918, 3.121, 5.654], [0.719, 0.247, 16.043], [10.025, 1.533, 5.81], [1.685, 0.622, 10.406], [8.146, 3.575, 14.56], [4.867, 2.064, 10.094], [3.613, 2.255, 6.165], [1.959, 2.179, 14.578], [8.068, 5.045, 15.204], [2.276, 9.446, 21.704], [9.282, 7.775, 22.834], [0.543, 5.338, 21.226], [0.706, 5.958, 19.262], [9.245, 2.41, 20.638], [7.638, 6.116, 16.874], [9.291, 4.349, 21.732], [1.959, 6.153, 15.293], [5.845, 7.861, 19.195], [7.532, 6.53, 22.962], [5.735, 9.937, 18.537], [7.428, 0.921, 20.431], [5.78, 1.383, 22.409], [3.866, 8.617, 19.513], [7.492, 6.24, 19.21], [2.442, 6.286, 13.422], [2.84, 10.23, 14.04], [4.219, 2.261, 17.183], [4.023, 0.047, 22.241], [7.524, 0.047, 22.253], [5.779, 7.783, 22.828], [9.528, 6.43, 17.535], [4.07, 3.408, 20.212], [1.96, 4.583, 11.525], [2.01, 9.467, 17.905], [4.034, 8.969, 23.544], [7.647, 8.771, 19.492], [9.282, 1.379, 22.424], [0.419, 0.599, 18.245], [2.21, 9.437, 15.811], [3.772, -0.088, 18.577], [4.043, 5.342, 21.224], [4.011, 6.046, 19.325], [2.281, 1.383, 22.406], [4.075, -0.298, 16.503], [2.271, 6.876, 21.028], [4.272, 5.411, 17.484], [4.171, 0.92, 20.396], [9.471, 9.614, 18.009], [5.674, 6.98, 17.396], [2.287, 2.446, 20.554], [5.793, 4.355, 21.721], [9.179, 1.552, 18.728], [0.521, 0.045, 22.252], [5.773, 6.875, 21.022], [4.032, 6.528, 22.965], [7.833, 7.853, 15.934], [0.528, 8.965, 23.553], [6.396, 9.128, 14.091], [7.706, 0.068, 18.455], [7.522, 8.968, 23.553], [6.6, 1.935, 17.951], [2.292, 4.353, 21.723], [0.533, 6.524, 22.971], [7.523, 3.45, 20.224], [7.547, 5.339, 21.224], [0.444, 3.482, 19.985], [2.375, 4.287, 18.078], [8.592, 3.964, 17.603], [5.781, 9.448, 21.692], [5.49, 1.09, 16.089], [0.583, 8.5, 19.699], [0.082, 4.566, 17.86], [9.367, 7.74, 19.108], [5.801, 2.468, 20.725], [2.278, 7.778, 22.833], [8.881, 9.954, 14.467], [0.505, 2.493, 17.256], [0.486, 0.951, 20.42], [9.285, 6.872, 21.026], [9.276, 9.442, 21.707], [2.183, 7.574, 19.051], [8.798, 7.245, 10.662], [4.45, 5.438, 9.739], [10.186, 0.899, 14.471], [0.148, 2.505, 11.365], [2.865, 6.961, 17.036], [5.294, 9.044, 12.291], [2.306, 1.4, 18.741], [7.827, 3.622, 12.982], [3.506, 4.695, 15.72], [2.398, 2.988, 16.472], [0.729, 4.8, 16.014]]}, "run_times": ["melt and quench of 2 cells with the learned potential PET-MAD, 64 runs (155 atoms): 1,879 to 5,284 s each on 4 vCPUs (AMD EPYC, Intel Xeon).", "r²SCAN relaxation, 128 runs (155 atoms): 81 to 1,087 s each on 16 vCPUs (AMD EPYC, Intel Xeon).", "HSE06 single point, 4 runs (155 atoms): 502 to 830 s each on 16 vCPUs (AMD EPYC, Intel Xeon)."]}